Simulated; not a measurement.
{"formula": "Ba2Pd7", "space_group": "R-3m", "property": "relaxed structure and formation energy", "method": {"name": "r²SCAN", "program": "dft", "known_error": "On alloys and other crystals with few anions or none in our tests, it missed measured formation enthalpies by 0.05 eV per atom and volumes by 1.5% on average. Its competing phases and elements may have used any of our builds. Put on one zero, their energies agreed within 0.13 meV per atom in nine of ten, but about one magnetic run in fifty ended in another state."}, "notes": ["A learned potential took the relaxation's first steps, and DFT finished it. No distortion of lower symmetry was looked for, except any that an order of spins or orbitals brings, so the crystal may be unstable against one.", "The hull is built from a list of measured and predicted phases of these elements, in the same method. Most of those were relaxed by a learned potential and then loosely by DFT, which in a few left the potential's cell as it was.", "In our tests the cohesive energies of 22 transition metals missed by 0.4 eV per atom on average, and a compound carries its elements' errors in proportion.", "The states at the Fermi level are averaged over about 0.1 eV.", "A label such as Ba1 counts that element's sites, in the structure's order.", "The formation energy is relative to bcc Ba and fcc Pd (ferromagnetic in r²SCAN, unlike the real metal; the moments lower that metal by about 10 meV per Pd atom).", "Our list of phases has no other structure of this formula, so none was compared."], "structure": {"cell": {"a": 5.591, "c": 39.998}, "sites": [["Ba", "6c", 0, 0, 0.3527], ["Ba", "6c", 0, 0, 0.449], ["Pd", "3a", 0, 0, 0], ["Pd", "6c", 0, 0, 0.1127], ["Pd", "6c", 0, 0, 0.2211], ["Pd", "9d", 0.5, 0, 0.5], ["Pd", "18h", 0.1661, 0.8339, 0.7242]], "relaxed_in": "r²SCAN", "before_relaxation": {"source": "a calculated one from the Alexandria database", "space_group": "R-3m", "cell": {"a": 5.648, "c": 40.591}, "sites": [["Ba", "6c", 0, 0, 0.3525], ["Ba", "6c", 0, 0, 0.4489], ["Pd", "3a", 0, 0, 0], ["Pd", "6c", 0, 0, 0.1127], ["Pd", "6c", 0, 0, 0.2212], ["Pd", "9d", 0.5, 0, 0.5], ["Pd", "18h", 0.1663, 0.8337, 0.7242]]}}, "values": {"formation_energy_eV_per_atom": -0.464, "energy_above_hull_meV_per_atom": 0, "cohesive_energy_eV_per_atom": 4.11, "band_gap_eV": 0.0, "states_at_fermi_level_per_eV_per_atom": 0.73, "unenhanced_sommerfeld_coefficient_mJ_per_K2_per_mol_of_atoms": 1.71, "density_g_per_cm3": 9.38, "volume_Å3_per_atom": 20.05, "magnetic_order": "none", "dimensions_of_bonding": 3, "is_polar": false, "nearest_neighbours_Å": {"Pd–Pd": 2.7, "Ba–Pd": 3.19}, "neighbours": {"Ba1": "12 Pd (6 at 3.19, 3 at 3.32 and 3 at 3.47 Å) and 4 Ba (3 at 3.58 and 1 at 3.85 Å)", "Ba2": "18 Pd (6 at 3.23, 6 at 3.46 and 6 at 3.64 Å) and 2 Ba at 3.85 and 4.08 Å", "Pd1": "6 Pd at 2.82 Å and 6 Ba at 3.32 Å [icosahedron]", "Pd2 and Pd3": "9 Pd (6 at 2.70 to 2.74 and 3 at 3.23 Å) and 3 Ba at 3.23 Å", "Pd4": "8 Pd (2 at 2.70, 2 at 2.71 and 4 at 2.80 Å) and 4 Ba at 3.46 Å [icosahedron]", "Pd5": "7 Pd at 2.71 to 2.82 Å and 5 Ba (2 at 3.19, 1 at 3.47 and 2 at 3.64 Å) [icosahedron]"}, "lowest_mixture_of_other_formulas": [{"formula": "BaPd3", "space_group": "R-3m", "share_of_atoms": 0.667, "formation_energy_eV_per_atom": -0.511, "structure_is_from": "OQMD"}, {"formula": "BaPd5", "space_group": "P6/mmm", "share_of_atoms": 0.333, "formation_energy_eV_per_atom": -0.363, "structure_is_from": "the Materials Project"}], "energy_above_that_mixture_meV_per_atom": -2}, "notes_on_the_results": {"notes": ["The relaxed crystal is itself among the listed phases, one from Alexandria.", "No lower state came from starting with parallel or opposed spins. The first, coarse run had moments, which died in the relaxation."]}, "run_times": {"relaxation_and_ground_state": ["The learned potential PET-MAD, first guess at the structure, which DFT may not use (18 atoms): 12 s on 4 vCPUs (AMD EPYC).", "r²SCAN single point, 12 runs: from 12 s (18 atoms, 32 k-points, spin-polarised) to 59 s (36 atoms, 49 k-points, spin-polarised, light settings) on 4 vCPUs, summing to 6.2 min.", "r²SCAN single point (36 atoms, 64 k-points, spin-polarised, light settings): 81 s on 16 vCPUs (AMD EPYC).", "r²SCAN relaxation, 2 runs (18 atoms, 121 k-points, spin-polarised, 6 steps): 22 to 39 s each on 16 vCPUs.", "r²SCAN single point with band energies (18 atoms, 144 k-points, bands at 94 k-points): 1.7 min on 4 vCPUs (Intel Xeon 6975P-C).", "Together these used 70 vCPU-minutes."]}}